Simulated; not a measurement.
{"formula": "NbCoRu", "space_group": "C2/m", "property": "altermagnetism and spin splitting", "method": {"name": "r²SCAN", "program": "dft", "known_error": "Its classing of a given order agreed with a second analysis for all 137 antiferromagnets in our tests, so it is as sure as the calculated order and structure."}, "notes": ["In the calculated order, spins are opposed in half of the Co–Co pairs at 2.76 Å and in all at 3.74 Å. The real crystal's pattern can be another.", "The remaining notes are on the crystal's structure and ground state.", "r²SCAN puts the magnetic metals Cr, Fe and Co too low in energy beside many of their compounds, so one that has been made can seem unstable, most of all where that element is among its competing phases.", "r²SCAN can give a metal moments that are too large, or that the real one lacks, and can choose the wrong order."], "caution": "The crystal's structure or ground state is in some doubt; see the notes after the results.", "structure": {"cell": {"a": 8.158, "b": 3.897, "c": 5.452, "beta": 103.82}, "sites": [["Nb", "4i", 0.3485, 0, 0.1986], ["Co", "4i", 0.3252, 0, 0.6684], ["Ru", "2a", 0, 0, 0], ["Ru", "2c", 0, 0, 0.5]], "relaxed_in": "r²SCAN", "starting_structure": "a calculated one from the Alexandria database"}, "values": {"is_altermagnet": false, "largest_spin_moment_within_a_sphere_μB": 1.35}, "ground_state": {"method": "r²SCAN", "program": "dft", "energy_above_hull_meV_per_atom": 104, "magnetic_order": "antiferromagnetic"}, "notes_on_the_results": {"notes": ["It isn't an altermagnet, since a translation takes one spin's atoms to the other's, which makes the two spins' bands the same at every k-point. None of the orders that were searched is one.", "The remaining notes are on the crystal's structure and ground state.", "Another structure of this formula, one from OQMD in space group P6_3/mmc, lies 68 meV per atom below the crystal.", "In its magnetic order, a distortion strains the crystal by up to 0.4% and shifts atoms by up to 0.02 Å, which is averaged out in the structure that is given."]}}